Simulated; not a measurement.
{"formula": "Mg2MnO3", "space_group": "Immm", "property": "relaxed structure and formation energy", "method": {"name": "r²SCAN+U (U = 1.7 eV on Mn)", "program": "dft", "known_error": "On oxides and halides with a U in our tests, it missed measured formation enthalpies by 0.03 eV per atom and volumes by 1% on average. Its competing phases and elements may have used any of our builds. Put on one zero, their energies agreed within 0.13 meV per atom in nine of ten, but about one magnetic run in fifty ended in another state."}, "notes": ["A learned potential took the relaxation's first steps, and DFT finished it. No distortion of lower symmetry was looked for, except any that an order of spins or orbitals brings, so the crystal may be unstable against one.", "The hull is built from a list of measured and predicted phases of these elements, in the same method. Most of those were relaxed by a learned potential and then loosely by DFT, which in a few left the potential's cell as it was.", "The energies of the metals with a U, and of O₂, F₂ and Cl₂, each have a shift that is fitted to measured formation enthalpies.", "A label such as O1 counts that element's sites, in the structure's order.", "The formation energy is relative to hcp Mg, Mn's fitted energy and O₂'s fitted energy.", "Its gap is called direct or indirect in the zone of the magnetic cell, which is twice as large as the crystal's primitive cell and folds its bands.", "In our tests on oxides of divalent Mn or Ni, the gap in r²SCAN with a U was mostly too narrow, by up to 1.8 eV.", "r²SCAN+U can choose the wrong magnetic order, or give one to a crystal that really has none."], "structure": {"cell": {"a": 3.022, "b": 4.298, "c": 9.141}, "sites": [["Mg", "4i", 0, 0, 0.3328], ["Mn", "2a", 0, 0, 0], ["O", "2d", 0.5, 0, 0.5], ["O", "4j", 0.5, 0, 0.1759]], "relaxed_in": "r²SCAN+U (U = 1.7 eV on Mn)", "before_relaxation": {"source": "a calculated one from the Open Quantum Materials Database", "space_group": "Immm", "cell": {"a": 3.027, "b": 4.288, "c": 9.101}, "sites": [["Mg", "4i", 0, 0, 0.333], ["Mn", "2a", 0, 0, 0], ["O", "2d", 0.5, 0, 0.5], ["O", "4j", 0.5, 0, 0.1763]]}}, "values": {"formation_energy_eV_per_atom": -2.666, "energy_above_hull_meV_per_atom": 22, "band_gap_eV": 2.98, "gap_is_direct": false, "least_direct_gap_eV": 3.26, "density_g_per_cm3": 4.24, "volume_Å3_per_atom": 9.89, "magnetic_order": "antiferromagnetic", "kind_of_order_is_decided_in_this_method": true, "net_moment_μB_per_formula_unit": 0.0, "dimensions_of_bonding": 3, "is_polar": false, "nearest_neighbours_Å": {"Mg–O": 2.08, "Mn–O": 2.15}, "neighbours": {"Mg": "6 O (2 at 2.08 and 4 at 2.15 Å) [MgO₆ octahedron]", "Mn": "6 O (2 at 2.15 and 4 at 2.21 Å) [MnO₆ octahedron, angles 86 to 94°]", "O1": "2 Mn at 2.15 Å and 4 Mg at 2.15 Å", "O2": "4 Mg (2 at 2.08 and 2 at 2.15 Å) and 2 Mn at 2.21 Å"}, "shortest_distances_of_other_pairs_Å": {"Mg–Mg": 3.02, "Mn–Mn": 3.02, "Mg–Mn": 3.04}, "lowest_mixture_of_other_formulas": [{"formula": "MgO", "space_group": "Fm-3m", "share_of_atoms": 0.667, "formation_energy_eV_per_atom": -3.047, "structure_is_from": "the Materials Project"}, {"formula": "MnO", "space_group": "Fm-3m", "share_of_atoms": 0.333, "formation_energy_eV_per_atom": -1.97, "structure_is_from": "the Materials Project"}], "energy_above_that_mixture_meV_per_atom": 22}, "notes_on_the_results": {"notes": ["Through its 6 O, Mg shares edges with 7 Mg and 5 Mn, and corners with 4 Mg (Mg–O–Mg 176 to 180°) and 2 Mn. Through its 6 O, Mn shares edges with 10 Mg and 2 Mn, and corners with 4 Mg and 2 Mn (Mn–O–Mn 180°).", "Another structure of this formula, one from OQMD in space group P-3m1, lies 6 meV per atom below the crystal. That structure has a formation energy of −2.672 eV per atom and 9.9 Å³ per atom, and is listed with 6 atoms in its primitive cell. On its own mesh of k-points, that structure's gap is 3.2 eV in r²SCAN+U (a full calculation may find another magnetic order, and a gap that differs by about 1 eV).", "Occupations of the d shells' natural orbitals, out of 1 for each spin, with U = 1.7 eV on Mn: Mn, majority 1.00 × 3, 0.99 × 2 and minority 0.11, 0.10, 0.04 × 3."]}, "run_times": {"relaxation_and_ground_state": ["The learned potential PET-OMat, first guess at the structure, which DFT may not use (6 atoms): 9 s on 4 vCPUs (AMD EPYC).", "r²SCAN+U single point, 10 runs (spin-polarised): from 5 s (6 atoms, 144 k-points) to 13 s (6 atoms, 576 k-points) on 4 vCPUs (AMD EPYC), summing to 87 s.", "r²SCAN+U single point, 3 runs (spin-polarised): from 7 s (24 atoms, 36 k-points, light settings) to 10 s (12 atoms, 288 k-points) on 16 vCPUs (AMD EPYC), summing to 26 s.", "r²SCAN+U relaxation (6 atoms, 144 k-points, spin-polarised, 5 steps): 10 s on 4 vCPUs (AMD EPYC).", "r²SCAN+U relaxation (12 atoms, 100 k-points, spin-polarised, 5 steps): 7 s on 16 vCPUs (AMD EPYC).", "r²SCAN+U single point with band energies, 2 runs (12 atoms, 288 k-points, spin-polarised): 11 s (bands at 150 k-points) and 11 s (bands at 27 k-points) on 16 vCPUs (AMD EPYC).", "Together these used 22 vCPU-minutes."]}}